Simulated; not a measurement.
{"formula": "Bi2S6O21", "space_group": "P-1", "property": "point defect", "of": {"defect": "Sn on Bi's site", "site": ["Bi", "2i", 0.3326, 0.4138, 0.7196]}, "method": {"name": "r²SCAN supercell at one k-point, searched from several starting structures in PBEsol, relaxed in VASP, given its energies by single points in our DFT code, corrected for its size, and set against HSE06's band edges, with VASP's changes of energy in a larger supercell of 232 atoms", "program": "VASP 6.6.1 for the supercells' structures, with our DFT code for their energies, our DFT code for the band edges and the permittivity, and pydefect 0.10.1 for the correction", "known_error": "Twenty donors' levels were 0.15 eV from measured ones on average, but the seven deeper than 0.1 eV were 0.4 off and the worst 1.4; formation energies were 0.5 eV off for Schottky and Frenkel pairs, nearly all in halides, and a like calculation of neutral oxygen vacancies was 0.8 eV off; those tests had no larger supercell. All those tests but the oxygen vacancies' had VASP's energies for the supercells, and not our DFT code's. The cells weren't relaxed again in our DFT code, which would usually change the energies only slightly. A capture's relaxation and emission peak are more sensitive to that."}, "notes": ["Only the nearest neighbours are listed, so longer bonds may be left out. An element's sites are numbered in the order in which the structure lists them. In such a compound of Bi, HSE06's gap may be too wide as well as too narrow, and the levels' depths err with it. The edges' error also passes into the formation energies of charged states, and of those with a shallow or localised carrier.", "The remaining notes are on the crystal's structure and ground state.", "With spin–orbit coupling a gap in r²SCAN is usually too narrow, so it needn't be nearer the real one than the gap without."], "caution": "Some of these results are doubtful; see the notes after them.", "structure": {"cell": {"a": 6.623, "b": 10.239, "c": 11.66, "alpha": 90.78, "beta": 96.42, "gamma": 94.46}, "sites": [["Bi", "2i", 0.0821, 0.0927, 0.2639], ["Bi", "2i", 0.3326, 0.4138, 0.7196], ["S", "2i", 0.0812, 0.8112, 0.4512], ["S", "2i", 0.1413, 0.445, 0.2375], ["S", "2i", 0.172, 0.1672, 0.9297], ["S", "2i", 0.2023, 0.6686, 0.9063], ["S", "2i", 0.4268, 0.0694, 0.7733], ["S", "2i", 0.4586, 0.7022, 0.5398], ["O", "2i", 0.0028, 0.9106, 0.1304], ["O", "2i", 0.0054, 0.5087, 0.6904], ["O", "2i", 0.0236, 0.422, 0.1108], ["O", "2i", 0.0314, 0.8035, 0.569], ["O", "2i", 0.0747, 0.2476, 0.6344], ["O", "2i", 0.16, 0.9409, 0.42], ["O", "2i", 0.1761, 0.7761, 0.8259], ["O", "2i", 0.1834, 0.1666, 0.0529], ["O", "2i", 0.206, 0.2969, 0.8826], ["O", "2i", 0.2148, 0.3203, 0.2734], ["O", "2i", 0.2256, 0.703, 0.0254], ["O", "2i", 0.2433, 0.0081, 0.707], ["O", "2i", 0.2609, 0.7162, 0.442], ["O", "2i", 0.306, 0.5423, 0.2217], ["O", "2i", 0.3455, 0.5789, 0.8708], ["O", "2i", 0.3702, 0.0881, 0.9049], ["O", "2i", 0.3736, 0.6258, 0.6294], ["O", "2i", 0.4087, 0.0141, 0.2096], ["O", "2i", 0.4178, 0.3733, 0.5282], ["O", "2i", 0.4577, 0.1683, 0.426], ["O", "2i", 0.4846, 0.1992, 0.7338]], "relaxed_in": "r²SCAN", "starting_structure": "a calculated one from the Materials Project"}, "values": {"host_band_gap_eV": 5.95, "stable_charges": [1, -1], "transition_levels": [{"charges": "+1/-1", "above_valence_band_eV": 2.57, "below_conduction_band_eV": 3.38}], "formation_energy_with_fermi_level_at_valence_band_top_eV": {"+1": -1.36, "0": 1.44, "-1": 3.77}, "formation_energy_with_fermi_level_in_mid_gap_eV": 0.8, "growth_for_these_energies": {"favours_the_defect": "most", "chemical_potentials_from_elements_at_0_K_eV": {"Sn": -4.3, "Bi": -4.29}, "in_equilibrium_with": ["solid SO₃ from the Materials Project", "solid SO₂ from the Materials Project", "solid Sn(SO₄)₂ from the Materials Project"]}, "capture_of_a_carrier": {"charge_before": 0, "captures": "electron", "zero_phonon_line_eV": 3.62, "relaxation_energy_eV": 1.49, "mean_phonon_energy_meV": 71, "huang_rhys_factor": 21.0, "classical_barrier_to_nonradiative_capture_eV": 0.75, "emission_peak_if_radiative_eV": 2.12, "emission_width_at_300_K_eV": 0.82}}, "ground_state": {"method": "r²SCAN", "program": "our DFT code", "energy_above_hull_meV_per_atom": 0, "magnetic_order": "none"}, "notes_on_the_results": {"notes": ["Charges from +1 to −1 were calculated, in a supercell of 116 atoms whose images lie 11.8 Å apart. There, at one mean-value k-point, away from Γ, VASP relaxed 64 defect structures with PBEsol, and then, with r²SCAN, the best at each charge that the defect held. A relaxation stops, often at its first step in the second functional, once it is predicted to gain under 4 meV more in the first or 8 meV in the second, and that gain is counted. One that runs out of steps may have up to 50 meV left. The size correction (after Kumagai and Oba) uses a static permittivity of 9.9 to 17.2 by axis. Each of two sites of Bi had its own search through the charges. The numbers here are for the site Bi2, on which the defect costs least in r²SCAN, to within 0.05 eV, at a charge of +1.", "Aligned by the mean electrostatic potential, HSE06's valence-band top lies 0.78 eV below r²SCAN's, and its conduction-band bottom 0.32 eV above r²SCAN's, whose gap is 4.86 eV with the supercell's settings. These values leave out spin–orbit coupling, which narrows the ground state's gap by 1.14 eV. Unless it is said below, a deep level stays put while those edges move, so its depth changes by that edge's shift.", "The formation energies and levels are from single points in our DFT code with r²SCAN, at the same k-point, on the structures that VASP relaxed: the perfect cell's and the defect's at charges of +1, 0 and −1. The elements' energies are our DFT code's too, as the chemical potentials are. The structures, the spins, the orbitals that decide which states count, the changes in the larger supercell and the relaxation that follows a capture are VASP's. So are r²SCAN's own gap and band edges above, and the energy by which the perfect crystal traps a carrier, which therefore compares only roughly with the energies here. Any other structure's energy is VASP's, plus the two codes' difference at the nearest of those charges.", "With r²SCAN, VASP also relaxed the states that are stable or nearly so in a larger supercell, of 232 atoms whose images lie 15.4 Å apart, and corrected them likewise. That changed their energies by −0.10 eV at +1, −0.01 eV at 0 and −0.03 eV at −1. The results include those changes, while the structures, the relaxation that follows a capture and any other state's energy are the first cell's. Counting from the valence-band top, the first cell alone gave (+1/−1) at 2.54 eV.", "The level (+1/−1) takes more than one electron at once (negative U), and there the charge 0 lies 0.23 eV higher.", "At a charge of −1, it has 8 O at 2.50 to 2.61 Å, where Bi had 8 O at 2.40 to 2.49 Å. At a charge of +1, it has 8 O at 2.11 to 2.28 Å, where Bi had 8 O at 2.40 to 2.49 Å.", "At a charge of 0 the defect can capture an electron from the conduction-band bottom, which frees 3.62 eV. The atoms then move, by 4.7 amu^½ Å in mass-weighted distance, and give 1.49 eV to phonons, so the emission peaks at 2.12 eV. Of that relaxation, 0.44 eV is the correction for the cell's size, mostly for the ions' polarisation beyond it. The motion and its forces are only those within the cell. By the forces that set off that motion, the phonons' mean energy is 71 meV, and so the Huang–Rhys factor is 21. That makes the band 0.77 eV wide at half its height in the cold, and 0.82 eV at 300 K. The two states' parabolas cross 0.75 eV up, which is the classical barrier to capture without light. Any error in HSE06's gap passes into these energies. This capture is at the level (0/−1), 2.34 eV above the valence-band top and 3.62 eV below the conduction-band bottom. That isn't among the levels above, since the state at a charge of 0 misses being stable by 0.23 eV where it comes nearest. In that state, with one unpaired electron and 51% of the atoms' spin on one Sn, it has 8 O at 2.30 to 2.43 Å, where Bi had 8 O at 2.40 to 2.49 Å. Stiff modes rule the phonons' mean energy, so the Huang–Rhys factor is a lower bound. The electron is taken from its band's edge, though by this method it first traps itself in this crystal, by 2.13 eV, which would lower the zero-phonon line by as much. In our tests in GaN, this method's emission peaks were 0.15 to 0.9 eV too low.", "At a charge of +1 at least one starting structure didn't settle, or rearranged the whole cell, and is left out.", "The levels on the other site are only for information, and are from r²SCAN's energies in the first supercell, counted from HSE06's valence-band top. On Bi1 it costs 0.10 eV less in mid-gap, and has (+1/−1) at 2.41 eV.", "O₂ is taken as no richer than at 1000 K and 1 bar, and all else is at 0 K. With the Fermi level less than 1.36 eV above the valence-band top, or less than 2.18 eV below the conduction-band bottom, its energy is below zero, so it would form until it had pushed the Fermi level back.", "The remaining notes are on the crystal's structure and ground state.", "The ground state's band edges weren't searched for again with spin–orbit coupling, so its gap with that may be too wide.", "Without spin–orbit coupling, a wide gap in r²SCAN of an oxide of Bi is typically within about 10% of the measured edge of absorption."]}, "run_times": {"this_property": ["Our DFT code, r²SCAN single point, 2 runs (58 atoms): 15 s (16 k-points) and 37 s (60 k-points) on 16 vCPUs (AMD EPYC).", "Our DFT code, r²SCAN single point, 4 runs (116 atoms, 1 k-point): from 34 s to 90 s (spin-polarised) on 4 vCPUs (Intel Xeon), summing to 3.5 min.", "Our DFT code, HSE06 single point with band energies (58 atoms, 8 k-points, bands at 4 k-points): 5.1 min on 32 vCPUs (AMD EPYC).", "Our DFT code, r²SCAN single point with band energies (58 atoms, 30 k-points, bands at 4 k-points): 27 s on 16 vCPUs (AMD EPYC).", "Our DFT code, r²SCAN DFPT Γ-point phonons, permittivity and Born charges with their ground state (58 atoms, 16 k-points, further k-points of its own for the field's response): 5.3 min on 16 vCPUs (AMD EPYC).", "pydefect, finite-size charge corrections, 65 runs: 2 to 5 s each on 4 vCPUs, summing to 3.2 min.", "Its runs, timed or not, include those on the perfect crystal, and any on an element, but not those behind its hull of competing phases."]}}